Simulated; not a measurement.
{"formula": "Rb2AgAlSb2", "space_group": "Ibam", "property": "refractive index and optical absorption", "method": {"name": "r²SCAN+rVV10 by independent particles, moved to HSE06's gap, without excitons, local fields, phonons or spin–orbit coupling", "program": "dft", "known_error": "In our tests on 54 crystals with direct gaps over 1.2 eV, it missed the refractive index measured below the gap by 3% on average, while Abbe numbers were about a quarter too high, and absorption near the edge was often only half the measured."}, "notes": ["If p, d or f levels of Sb form a band edge, spin–orbit coupling mixes them, which can brighten a weak or forbidden transition, though not one that parity forbids, and can shrink the spread between polarisations.", "The onsets share the error of HSE06's gap. In our tests on 80 compounds of Cu or Ag, HSE06 missed the measured gap by 0.35 eV on average, and was usually too narrow."], "caution": "Some of these results are doubtful; see the notes after them.", "values": {"refractive_index_at_long_wavelengths": 3.0, "electronic_permittivity": 9.0, "refractive_index_at_589_nm": 3.66, "refractive_index_at_589_nm_by_polarisation": {"along a": 3.94, "along b": 3.35, "along c": 3.68}, "birefringence_at_long_wavelengths": 0.386, "birefringence_at_589_nm": 0.597, "abbe_number": null, "onset_of_direct_absorption_at_1_per_μm_eV": 1.62, "onset_above_band_gap_eV": 0.83, "onset_of_direct_absorption_at_10_per_μm_eV": 1.99, "direct_absorption_at_589_nm_per_μm": 10, "efficiency_of_an_ideal_solar_cell_0.5_μm_thick_by_direct_absorption_percent": 13.2}, "structure": {"cell": {"a": 6.734, "b": 16.669, "c": 6.697}, "sites": [["Rb", "8j", 0.2245, 0.172, 0], ["Ag", "4a", 0, 0, 0.25], ["Al", "4b", 0.5, 0, 0.25], ["Sb", "8j", 0.2225, 0.4061, 0]], "relaxed_in": "r²SCAN+rVV10", "starting_structure": "a calculated one from the Alexandria database"}, "ground_state": {"method": "r²SCAN+rVV10", "program": "dft", "energy_above_hull_meV_per_atom": 5, "magnetic_order": "none"}, "notes_on_the_results": {"notes": ["Every transition is moved up by 0.32 eV, which makes the least direct gap 0.84 eV, as in HSE06. The band gap in HSE06 is 0.80 eV, and without phonons nothing is absorbed between the two.", "The transition across r²SCAN+rVV10's least direct gap, at Γ, is forbidden or nearly so: its Kane energy 2|p|²/m is under 0.01 eV. The first transition at that point whose mean Kane energy is 1 eV or more lies 0.81 eV higher.", "Direct absorption that is under 1 per μm, but can still matter in a thick piece, begins at the least direct gap of 0.84 eV.", "Some polarisation reaches 1 per μm at 1.45 eV, and at 1.88 eV all of them do, a spread of 0.43 eV. By axis, it is first reached at 1.73 eV along a, 1.88 eV along b and 1.45 eV along c.", "Up to 8 eV, the mean ε₂, smoothed by 0.1 eV, has a peak of 14 at 3.6 eV.", "Light of 589 nm lies above the direct gap, so the index there is the real part of a complex one, which we haven't tested and which can change fast with the wavelength. The mean index rises by 0.2764 from 656 to 486 nm, for an Abbe number of 9.6, which doesn't count, since the crystal absorbs at or near those wavelengths.", "Sunlight (AM1.5G) offers 54.5 mA/cm² above the band gap of 0.80 eV, of which a film 500 nm thick on a mirror, with no reflection at its front, absorbs 28.7. With only the radiative loss of a perfect absorber with that gap, a film's efficiency would be 13.2%.", "Spin–orbit coupling, which is left out, narrows the least direct gap by 0.14 eV, and may move the onsets by as much.", "The remaining notes are on the crystal's structure and ground state.", "In r²SCAN+rVV10, a gap as narrow as this crystal's is often half the real one, or less."]}, "run_times": {"this_property": ["HSE06 single point with band energies (12 atoms, 48 k-points, bands at 2 k-points): 16 s on 16 vCPUs (AMD EPYC).", "r²SCAN+rVV10 single point with independent-particle optics (12 atoms, 120 k-points, 60-point k-mesh for the optics, 136 bands, k·p interpolation between the k-points): 1.8 min on 4 vCPUs (Intel Xeon).", "r²SCAN+rVV10 single point with independent-particle optics (12 atoms, 120 k-points, 1 k-point for the optics, 20 empty bands): 52 s on 4 vCPUs (Intel Xeon).", "Together these used 15 vCPU-minutes."]}}